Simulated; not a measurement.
{"formula": "Rb3Sc3NpS8", "space_group": "R-3m", "property": "Bader charges", "method": {"name": "r²SCAN+rVV10, with Bader's analysis of the density", "program": "our DFT code", "known_error": "In our tests on over 100 crystals, our DFT code's and VASP's mean charges of an element differed by 0.01 e in the median, and by about 0.3 e at most, in perchlorates, where our DFT code's match a calculation with all the electrons."}, "notes": ["Sites are numbered by element in the order of the structure's list, and are given only where an element's atoms differ by 0.05 e or more.", "A Bader charge is not an oxidation state: in a salt it's usually smaller, and in an alloy it also counts how the atoms share the space.", "Our own script averages the atoms' charges, and gives any maximum of the density on a bond between two like atoms of a non-metal or metalloid to those atoms.", "The values leave out spin–orbit coupling.", "The remaining notes are on the crystal's structure and ground state.", "A partly filled 5f shell has several states in r²SCAN, and a calculation can end in one that is up to 0.1 eV per atom above the lowest, with another gap and another ranking of the magnetic orders.", "The ground state's moments on neptunium are the spins alone, without the orbital moments that spin–orbit coupling brings. The real moments on neptunium, and their order, may be quite different, or they may vanish.", "r²SCAN puts the filled 5f levels of neptunium too high and the empty ones too low, so the real gap may be much wider than r²SCAN's.", "r²SCAN+rVV10 can choose the wrong magnetic order, or give one to a crystal that really has none."], "structure": {"cell": {"a": 7.652, "c": 23.073}, "sites": [["Rb", "9d", 0.5, 0, 0.5], ["Sc", "9e", 0.5, 0, 0], ["Np", "3a", 0, 0, 0], ["S", "6c", 0, 0, 0.2728], ["S", "18h", 0.1618, 0.8382, 0.6043]], "relaxed_in": "r²SCAN+rVV10", "starting_structure": "a calculated one from the Alexandria database"}, "values": {"mean_charges_e": {"Rb": 0.81, "Sc": 1.89, "Np": 2.03, "S": -1.27}, "charges_of_unlike_sites_e": {"S1": -1.34, "S2": -1.24}, "mean_basin_volumes_Å3": {"Rb": 27.2, "Sc": 10.3, "Np": 18.7, "S": 31.3}}, "ground_state": {"method": "r²SCAN+rVV10", "program": "our DFT code", "energy_above_hull_meV_per_atom": 12, "magnetic_order": "antiferromagnetic"}, "notes_on_the_results": {"notes": ["The basins leave out 2% of the cell, where the density is under 0.001 electrons per bohr³."]}, "run_times": {"this_property": ["Our DFT code, r²SCAN+rVV10 single point with Bader charges (30 atoms, 64 k-points, spin-polarised): 1.7 min on 16 vCPUs (Intel Xeon)."]}}